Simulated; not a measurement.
{"formula": "Ce3ON2", "space_group": "Immm", "property": "Bader charges", "method": {"name": "r²SCAN, with Bader's analysis of the density", "program": "our DFT code", "known_error": "In our tests on over 100 crystals, our DFT code's and VASP's mean charges of an element differed by 0.01 e in the median, and by about 0.3 e at most, in perchlorates, where our DFT code's match a calculation with all the electrons."}, "notes": ["A Bader charge is not an oxidation state: in a salt it's usually smaller, and in an alloy it also counts how the atoms share the space.", "Our own script averages the atoms' charges, and gives any maximum of the density on a bond between two like atoms of a non-metal or metalloid to those atoms.", "Electrons between the atoms, as in an electride, count as an atom's unless the density has a maximum there.", "The remaining notes are on the crystal's structure and ground state.", "r²SCAN leaves the 4f electron of trivalent Ce at the Fermi level, which can make an insulator a metal. A partly filled 4f shell has several states in r²SCAN, and a calculation can end in one that is up to 0.1 eV per atom above the lowest.", "r²SCAN can give a metal moments that are too large, or that the real one lacks, and can choose the wrong order."], "structure": {"cell": {"a": 3.584, "b": 5.059, "c": 10.753}, "sites": [["Ce", "2a", 0, 0, 0], ["Ce", "4i", 0, 0, 0.3306], ["O", "2d", 0.5, 0, 0.5], ["N", "4j", 0.5, 0, 0.1682]], "relaxed_in": "r²SCAN", "starting_structure": "a calculated one from the Alexandria database"}, "values": {"mean_charges_e": {"Ce": 1.67, "O": -1.43, "N": -1.79}, "mean_basin_volumes_Å3": {"Ce": 18.6, "O": 12.8, "N": 14.4}}, "ground_state": {"method": "r²SCAN", "program": "our DFT code", "energy_above_hull_meV_per_atom": 0, "magnetic_order": "antiferromagnetic"}, "run_times": {"this_property": ["Our DFT code, r²SCAN single point with Bader charges (12 atoms, 480 k-points, spin-polarised): 29 s on 16 vCPUs (AMD EPYC)."]}}